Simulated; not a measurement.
{"formula": "Sr2RhIr3", "space_group": "R-3m", "property": "magnetic moments under pressure", "method": {"name": "r²SCAN, from cells of slightly less and more volume with the shape and atoms relaxed, at 0 K", "program": "dft", "known_error": "In our tests of r²SCAN on three strongly magnetic metals, the net moment's fall with pressure was within 12% of the measured one in two of them, but three times too small in YFe₂, and in 29 crystals whose d ln m/d ln V was 1 or more, another meta-GGA found no magnetic order in half, and typically differed by a factor of two in the rest."}, "notes": ["The values leave out spin–orbit coupling."], "caution": "The crystal's structure or ground state is in some doubt; see the notes after the results.", "values": {"log_moment_slope_with_log_volume": 4.58, "hydrostatic_bulk_modulus_GPa": 148}, "structure": {"cell": {"a": 5.382, "c": 13.64}, "sites": [["Sr", "6c", 0, 0, 0.3756], ["Rh", "3a", 0, 0, 0], ["Ir", "9d", 0.5, 0, 0.5]], "relaxed_in": "r²SCAN", "starting_structure": "a calculated one from the Alexandria database"}, "ground_state": {"method": "r²SCAN", "program": "dft", "energy_above_hull_meV_per_atom": 30, "magnetic_order": "antiferromagnetic", "kind_of_order_is_decided_in_this_method": false}, "notes_on_the_results": {"notes": ["With 2% less and more volume (steps of 0.02 in ln V), and the shape and atoms relaxed, in the same magnetic order, the pressure changes by +3.10 and −2.81 GPa, which is a bulk modulus of 148 GPa. Each 1% of volume changes a by 0.30% and c by 0.41%.", "The integral of the spin density's size, which is 0.12 μB per atom, changes by −9.31% when squeezed and by +9.03% when stretched, so d ln m/d ln V is 4.58.", "The remaining notes are on the crystal's structure and ground state.", "The magnetic order is undecided, since the lowest states are too close to rank with confidence. DFT often gives a metal weak moments that the real one lacks, so this one's may not be real.", "Spin–orbit coupling takes the ground state's density of states at the Fermi level from 0.73 to 0.92 per eV per atom. So large a change may come from a sharp peak, and is then unreliable.", "The moments vanish in a run with spin–orbit coupling, so the magnetic order that is given may exist only without it."]}, "run_times": {"this_property": ["r²SCAN relaxation in a fixed cell, 5 runs (12 atoms, 500 k-points, spin-polarised): from 19 s (1 step) to 35 s (3 steps) on 16 vCPUs (AMD EPYC), summing to 2.2 min."]}}